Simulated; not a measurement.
{"material": "amorphous Ga₇₈Sn₂₂ oxide", "nominal_atomic_percent": {"Ga": 29.89, "O": 61.69, "Sn": 8.43}, "how_its_cells_were_made": "The learned potential PET-MAD-S 1.6 cooled 6 melts of about 100 atoms (starting temperature 3100 to 3900 K) at 69 to 85 K/ps, with its pressure corrected to DFT's, to 45% of their starting temperature, and then to 300 K in a few ps. VASP, in r²SCAN+rVV10 without spin, then relaxed each glass's atoms and volume at 0 K. Springs kept the hot anions from pairing. So fast a quench leaves more disorder than a real glass has, and the composition may really crystallise or unmix.", "cell": "Number 2 of 6. One cell's values scatter about the glass's.", "atoms_in_the_cell": {"Ga": 30, "O": 63, "Sn": 9}, "structure": {"method": "A learned potential's quench, last relaxed in r²SCAN+rVV10 by our DFT code.", "cubic_cell_side_angstrom": 10.736, "positions_angstrom": {"Ga": [[4.55, 1.1, 2.28], [4.64, 10.04, 7.28], [4.86, 6.35, 1.38], [4.39, 4.81, 7.37], [4.78, 7.32, 9.1], [7.0, 3.97, 2.25], [10.62, 5.16, 8.74], [7.69, 5.11, 7.69], [3.39, 2.02, 8.15], [2.24, 9.01, 9.0], [8.01, 3.08, 9.79], [10.12, 8.03, 7.83], [9.7, 7.0, 2.37], [1.25, 0.01, 6.77], [3.19, 4.59, 4.66], [3.51, 0.22, 10.61], [0.23, 6.35, 5.55], [10.47, 4.05, 3.61], [6.03, 2.52, 6.43], [9.9, 9.32, 4.82], [2.65, 5.72, 10.09], [3.39, 1.87, 4.91], [6.99, 8.11, 6.99], [7.99, 5.42, 4.71], [5.95, 9.03, 1.52], [2.03, 6.44, 2.5], [8.46, 10.01, 2.19], [6.12, 10.67, 4.57], [8.56, 1.92, 4.3], [0.71, 3.11, 6.17]], "O": [[6.4, 10.06, 6.31], [0.85, 10.01, 5.03], [6.43, 5.2, 3.76], [7.17, 6.75, 8.46], [7.67, 9.17, 0.7], [4.0, 5.88, 5.89], [0.79, 9.24, 7.94], [1.05, 4.86, 2.4], [0.66, 2.34, 0.1], [7.55, 1.98, 7.48], [5.6, 7.53, 2.52], [2.84, 3.05, 3.52], [1.23, 4.63, 5.2], [0.21, 3.44, 7.9], [2.53, 9.41, 2.78], [9.76, 5.91, 3.92], [10.25, 0.77, 7.36], [6.78, 1.73, 4.86], [8.8, 0.04, 5.11], [3.2, 4.13, 0.53], [5.63, 2.53, 1.81], [6.3, 3.24, 9.38], [2.99, 3.73, 7.79], [3.12, 6.73, 0.94], [5.76, 7.6, 10.67], [7.0, 7.1, 5.44], [4.52, 8.59, 4.76], [2.96, 9.87, 6.45], [4.39, 0.57, 4.05], [4.06, 1.83, 9.86], [10.05, 2.79, 5.04], [5.25, 8.26, 7.6], [2.89, 1.29, 1.47], [8.5, 1.1, 2.6], [8.82, 4.59, 9.06], [1.95, 9.85, 10.65], [9.7, 7.42, 9.52], [10.16, 10.53, 1.21], [6.17, 4.34, 6.98], [0.19, 2.49, 2.6], [9.1, 1.54, 9.87], [9.84, 7.89, 5.92], [6.75, 9.92, 3.05], [1.88, 1.69, 5.94], [4.88, 10.44, 1.07], [8.28, 3.31, 0.89], [4.46, 5.45, 9.19], [0.96, 5.18, 10.14], [1.89, 0.94, 8.45], [0.35, 6.36, 7.43], [4.67, 1.23, 7.04], [1.54, 7.21, 4.37], [0.62, 7.5, 1.68], [8.41, 3.72, 3.49], [3.7, 5.81, 3.3], [8.39, 9.14, 7.78], [4.42, 3.28, 5.47], [3.9, 9.94, 9.04], [9.47, 8.74, 3.12], [2.9, 7.35, 9.07], [5.94, 4.94, 0.99], [8.39, 6.42, 1.29], [8.83, 5.11, 6.27]], "Sn": [[9.69, 1.85, 1.17], [1.02, 9.45, 1.59], [8.3, 0.26, 7.06], [1.91, 3.09, 1.67], [2.58, 8.92, 4.7], [5.25, 6.78, 4.43], [4.98, 3.4, 0.03], [0.17, 1.79, 8.99], [7.91, 7.39, 10.35]]}}, "density": {"method": "The volume that VASP's r²SCAN+rVV10 gave after the learned potential's quench.", "known_error": "It was 4% from the measured density (root mean square) in 45 oxide glasses and dense films.", "g_per_cm3": 5.59}, "thermal_conductivity": {"method": "Calculated by the harmonic theory of Allen and Feldman, in r²SCAN+rVV10 without spin, by our plane-wave PAW DFT code. That relaxed the cell's atoms again at its volume, to 0.003 eV/Å, and found its force constants by perturbation theory, at 500 eV and Γ. They were interpolated to 4×4×4 wavevectors, with the long-ranged forces of the Born charges. A mode's diffusivity sums its couplings to the others by the heat flux, and we gave that sum's delta function a Gaussian's standard deviation of 1.1 meV, which is four spacings of the lower half of the modes. The modes have Bose–Einstein statistics, and the structure is frozen at every temperature. Anharmonicity, the long free paths of sound waves, any electrons' heat and a film's interfaces are left out.", "known_error": "It usually reads low, and it failed its check on films. For about 55 bulk oxide glasses at room temperature, it gave a median 0.8 of the measured value, and 0.65 to 1.1 for eight in ten. About a quarter of those were measured as diffusivities, which we multiplied by our own heat capacities. For 19 oxide and nitride films the median was 0.8 too, but that range was 0.5 to 1.6, and it predicted the changes between one laboratory's films no better than assuming none. In–Zn and In–Ga–Zn oxides read 0.45 to 0.75, and no oxide of Hf or Zr could be checked. Other temperatures are nearly unchecked, and the cold values can be much lower still, as Si₃N₄'s was at 100 K.", "at_300_k_w_per_m_k": 0.821, "along_x_y_and_z_at_300_k_w_per_m_k": [0.851, 0.8, 0.812], "by_temperature_w_per_m_k": {"100 K": 0.45, "150 K": 0.6, "200 K": 0.701, "250 K": 0.771, "300 K": 0.821, "400 K": 0.883, "500 K": 0.918, "600 K": 0.938}}, "dielectric_response": {"method": "Perturbation theory in r²SCAN+rVV10 by our DFT code, on a shifted 2×2×2 mesh, with the ions' part from the harmonic modes at Γ. One soft mode can dominate that part in a cell.", "known_error": "These weren't themselves checked against measurements. In 356 oxide cells both constants were a median 2% above those of a method in VASP, whose static constant erred by about 25% against measured oxides. That one was 1.6 to 1.8 times too high for five of nine films with much La or Zr, and only 0.4 to 0.6 of the four highest measured constants, those of Nb₂O₅, SrTa₂O₆, LaLuO₃ and a bismuth borate.", "electronic_dielectric_constant": 3.76, "static_dielectric_constant": 13.5, "mean_born_charges_e": {"Ga": 3.03, "O": -2.0, "Sn": 3.88}}, "run_times": ["r²SCAN+rVV10 relaxation, perturbation theory with a field and Allen–Feldman sums in our DFT code (102 atoms): 669 s on 16 vCPUs (AMD EPYC)."]}